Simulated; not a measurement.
{"formula": "InV2O6", "space_group": "C2", "property": "electronic permittivity and Born charges", "method": {"name": "HSE06 perturbation theory, with the ions held, on the structure from r²SCAN+U (U = 1 eV on V), in its magnetic order", "program": "dft", "known_error": "In our tests of HSE06 on 15 magnetic insulators, beside four in which it gave no value or didn't finish, the electronic permittivity was typically 6% from the measured one, and no crystal's mean error was much over 10%, except in two compounds of Eu, whose values were 20 and 51% too high."}, "notes": ["The indices and the reflectance, at normal incidence, hold well below the gap and above the vibrations, and the polarisability is by Clausius and Mossotti's relation. A single permittivity is a mean over directions, and the single index and the reflectance follow from the mean electronic permittivity. The principal indices are listed lowest first, and the birefringence is their spread.", "Tensors have x along a and y in the plane of a and b, and a Born tensor is that of the atom at its site's listed position, with a row for each direction of the field. An element's sites are numbered in the structure's order.", "The remaining notes are on the crystal's structure and ground state.", "r²SCAN+U can choose the wrong magnetic order, or give one to a crystal that really has none.", "A U can give moments to a compound with one d electron that really has none, as it does the metal SrVO₃, and VO₂, whose ions really pair.", "With a U, an order of the d orbitals can distort a crystal far more than it really does."], "caution": "Some of these results are doubtful; see the notes after them.", "values": {"electronic_permittivity": 5.97, "refractive_index": 2.44, "principal_refractive_indices": [2.156, 2.516, 2.633], "birefringence": 0.477, "reflectance_below_the_gap": 0.176, "electronic_polarisability_Å3_per_formula_unit": 14.5, "electronic_permittivity_tensor": [[6.84, 0, 0.44], [0, 6.33, 0], [0.44, 0, 4.73]], "born_charges_e": [{"site": "In", "mean": 4.27, "tensor": [[4.13, 0, 0.49], [0, 3.65, 0], [0, 0, 5.02]]}, {"site": "V1", "mean": 6.83, "tensor": [[8.0, 0, 0.08], [0, 7.96, 0], [0.38, 0, 4.54]]}, {"site": "V2", "mean": 5.11, "tensor": [[7.31, 0, 1.33], [0, 5.42, 0], [1.02, 0, 2.61]]}, {"site": "O1", "mean": -2.59, "tensor": [[-2.18, -0.24, 0.94], [-0.21, -3.62, 0.24], [0.87, 0.58, -1.99]]}, {"site": "O2", "mean": -2.88, "tensor": [[-3.92, 0.83, -0.79], [0.75, -2.72, -0.67], [-0.66, -0.73, -2.01]]}, {"site": "O3", "mean": -2.63, "tensor": [[-3.62, -0.67, -1.1], [-0.87, -2.17, 0.53], [-0.91, 0.55, -2.08]]}]}, "structure": {"cell": {"a": 4.894, "b": 8.614, "c": 4.609, "beta": 91.53}, "sites": [["In", "2a", 0, 0, 0], ["V", "2b", 0, 0.3445, 0.5], ["V", "2b", 0, 0.6643, 0.5], ["O", "4c", 0.1394, 0.4908, 0.2685], ["O", "4c", 0.1798, 0.1744, 0.2826], ["O", "4c", 0.1848, 0.8215, 0.2751]], "relaxed_in": "r²SCAN+U (U = 1 eV on V)", "starting_structure": "a calculated one from the Alexandria database"}, "ground_state": {"method": "r²SCAN+U", "program": "dft", "energy_above_hull_meV_per_atom": 57, "magnetic_order": "ferromagnetic"}, "notes_on_the_results": {"notes": ["Where the gap without exact exchange is narrow or closed, as it is here, HSE06's electronic permittivity can be far off.", "The structure's stability wasn't tested in HSE06. In r²SCAN+U a vibration at Γ is imaginary, at 142i cm⁻¹.", "The remaining notes are on the crystal's structure and ground state.", "The crystal's relaxation began in space group P-31m with 9 atoms in the primitive cell, and didn't keep that symmetry."]}, "run_times": {"this_property": ["HSE06 single point (9 atoms, 90 k-points, spin-polarised): 1.9 min on 16 vCPUs (AMD EPYC).", "HSE06 DFPT permittivity and Born charges with their ground state (9 atoms, 90 k-points, further k-points of its own for the field's response, spin-polarised): 4.3 min on 16 vCPUs (AMD EPYC).", "Together these used 1.7 vCPU-hours."]}}